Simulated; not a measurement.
{"formula": "NaLaP4O12", "space_group": "P2_1/c", "property": "electric field gradients and quadrupole couplings", "method": {"name": "r²SCAN", "program": "dft", "known_error": "In our tests on 74 crystals, 83 quadrupole couplings of various elements lay typically 10% from the measured ones, and within 25% four times in five, though small ones can be far off."}, "notes": ["The gradients are for atoms at rest. Vzz is the tensor's principal value of largest size. A coupling is the size of eQVzz/h, for the isotope's tabulated quadrupole moment Q (Stone, IAEA, INDC(NDS)-0833, 2021). A site's number counts its element's sites in the structure's order.", "The remaining notes are on the crystal's structure and ground state.", "The gap in r²SCAN is typically 20 to 30% too narrow, by our tests."], "caution": "Some of these results are doubtful; see the notes after them.", "values": {"sites": {"Na": {"Vzz_1e21_V_per_m2": 0.61, "asymmetry": 0.54, "Vzz_axis": "at 54° to its shortest bond (to O)", "isotope": "23Na", "quadrupole_coupling_size_MHz": 1.54, "highest_NQR_line_MHz": 0.806}, "La": {"Vzz_1e21_V_per_m2": 9.78, "asymmetry": 0.84, "isotope": "139La", "quadrupole_coupling_size_MHz": 48.7, "highest_NQR_line_MHz": 9.65}, "P1": {"Vzz_1e21_V_per_m2": -6.67, "asymmetry": 0.54}, "P2": {"Vzz_1e21_V_per_m2": -7.0, "asymmetry": 0.7}, "P3": {"Vzz_1e21_V_per_m2": -7.35, "asymmetry": 0.61}, "P4": {"Vzz_1e21_V_per_m2": -6.92, "asymmetry": 0.61}, "O1": {"Vzz_1e21_V_per_m2": 14.0, "asymmetry": 0.35, "isotope": "17O", "quadrupole_coupling_size_MHz": 8.69, "highest_NQR_line_MHz": 2.55}, "O2": {"Vzz_1e21_V_per_m2": 8.41, "asymmetry": 0.17, "isotope": "17O", "quadrupole_coupling_size_MHz": 5.2, "highest_NQR_line_MHz": 1.55}, "O3": {"Vzz_1e21_V_per_m2": 13.9, "asymmetry": 0.29, "isotope": "17O", "quadrupole_coupling_size_MHz": 8.63, "highest_NQR_line_MHz": 2.55}, "O4": {"Vzz_1e21_V_per_m2": 8.25, "asymmetry": 0.23, "isotope": "17O", "quadrupole_coupling_size_MHz": 5.11, "highest_NQR_line_MHz": 1.52}, "O5": {"Vzz_1e21_V_per_m2": 8.55, "asymmetry": 0.17, "isotope": "17O", "quadrupole_coupling_size_MHz": 5.29, "highest_NQR_line_MHz": 1.58}, "O6": {"Vzz_1e21_V_per_m2": 8.37, "asymmetry": 0.14, "isotope": "17O", "quadrupole_coupling_size_MHz": 5.18, "highest_NQR_line_MHz": 1.55}, "O7": {"Vzz_1e21_V_per_m2": 13.5, "asymmetry": 0.36, "isotope": "17O", "quadrupole_coupling_size_MHz": 8.36, "highest_NQR_line_MHz": 2.45}, "O8": {"Vzz_1e21_V_per_m2": 8.58, "asymmetry": 0.16, "isotope": "17O", "quadrupole_coupling_size_MHz": 5.31, "highest_NQR_line_MHz": 1.59}, "O9": {"Vzz_1e21_V_per_m2": 8.65, "asymmetry": 0.16, "isotope": "17O", "quadrupole_coupling_size_MHz": 5.35, "highest_NQR_line_MHz": 1.6}, "O10": {"Vzz_1e21_V_per_m2": 13.5, "asymmetry": 0.37, "isotope": "17O", "quadrupole_coupling_size_MHz": 8.33, "highest_NQR_line_MHz": 2.44}, "O11": {"Vzz_1e21_V_per_m2": 8.28, "asymmetry": 0.05, "isotope": "17O", "quadrupole_coupling_size_MHz": 5.12, "highest_NQR_line_MHz": 1.54}, "O12": {"Vzz_1e21_V_per_m2": 8.07, "asymmetry": 0.2, "isotope": "17O", "quadrupole_coupling_size_MHz": 5.0, "highest_NQR_line_MHz": 1.49}}}, "structure": {"cell": {"a": 7.26, "b": 13.192, "c": 12.39, "beta": 125.45}, "sites": [["Na", "4e", 0.0664, 0.22, 0.0666], ["La", "4e", 0.4613, 0.2164, 0.9758], ["P", "4e", 0.005, 0.5988, 0.258], ["P", "4e", 0.1205, 0.6146, 0.735], ["P", "4e", 0.3355, 0.628, 0.1931], ["P", "4e", 0.4207, 0.0884, 0.6945], ["O", "4e", 0.0782, 0.5146, 0.7887], ["O", "4e", 0.082, 0.1437, 0.8985], ["O", "4e", 0.0953, 0.6216, 0.1703], ["O", "4e", 0.187, 0.6047, 0.4032], ["O", "4e", 0.1981, 0.164, 0.2914], ["O", "4e", 0.2133, 0.6901, 0.8436], ["O", "4e", 0.3095, 0.5795, 0.7149], ["O", "4e", 0.3107, 0.7102, 0.1029], ["O", "4e", 0.3372, 0.1599, 0.582], ["O", "4e", 0.3451, 0.523, 0.1316], ["O", "4e", 0.3514, 0.1075, 0.7848], ["O", "4e", 0.4792, 0.1333, 0.1629]], "relaxed_in": "r²SCAN", "starting_structure": "a calculated one from the Materials Project"}, "ground_state": {"method": "r²SCAN", "program": "dft", "energy_above_hull_meV_per_atom": 0, "magnetic_order": "none"}, "notes_on_the_results": {"notes": ["Where the asymmetry is near 1, Vzz's sign and axis say little."]}, "run_times": {"this_property": ["r²SCAN single point with electric field gradients (72 atoms, 40 k-points): 44 s on 16 vCPUs (AMD EPYC)."]}}